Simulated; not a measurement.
{"formula": "MnWO4", "space_group": "P2/c", "property": "the elastic constants, and the bulk, shear and Young's moduli", "method": {"name": "small strains, starting from the crystal as relaxed in RPBE", "program": "our DFT code", "run_in": "RPBE", "as_run": ["Our DFT code strained the relaxed crystal, in RPBE."], "by_quantity": ["bulk modulus: RPBE, Hill's mean"], "in_general": "The cell is strained slightly along each independent direction, its atoms are relaxed, and the elastic constants are read from the stresses, in the ground state's own method and magnetic order. The moduli are Hill's means for a dense polycrystal at 0 K. They say how a perfect crystal gives at first, and nothing of when it yields or breaks. Our DFT code, VASP or ABINIT gives the forces and stresses, and our own scripts fit the constants to them. Outside our DFT code they also relax the atoms, and they correct VASP's stress for its cutoff."}, "notes": ["Our DFT code strained the relaxed crystal, in RPBE."], "caution": "Some of these results are doubtful; see the notes after them.", "structure": {"cell": {"a": 4.869, "b": 5.933, "c": 5.046, "beta": 91.32}, "sites": [["Mn", "2e", 0, 0.1842, 0.25], ["W", "2f", 0.5, 0.6774, 0.25], ["O", "4g", 0.2481, 0.1328, 0.6013], ["O", "4g", 0.2892, 0.3946, 0.0582]], "relaxed_in": "RPBE", "starting_structure": "a measured one from the Crystallography Open Database"}, "values": {"bulk_modulus_in_GPa": 96, "shear_modulus_in_GPa": 33, "Young's_modulus_in_GPa": 88}, "notes_on_the_results": {"notes": ["Elastic constants in GPa (atoms relaxed under strains of about 1%, x along a and y in the plane of a and b): C₁₁ = 164, C₁₂ = 50.6, C₁₃ = 81.8, C₂₂ = 117, C₂₃ = 77.3, C₃₃ = 230, C₄₄ = 42.0, C₅₅ = 53.9, C₆₆ = 8.9, C₁₅ = 12.7, C₂₅ = 8.1, C₃₅ = 9.5, C₄₆ = −3.9.", "A polycrystal, by Hill's mean: bulk modulus 96.5 GPa, shear modulus 32.8 GPa, Young's modulus 88.3 GPa, Poisson's ratio 0.35. The crystal is so anisotropic that the mean is only a rough guide, since Reuss's and Voigt's bounds put the shear modulus between 24.5 and 41.0 GPa."]}, "run_times": {"this_calculation": ["Our DFT code, RPBE relaxation in a fixed cell for the elastic constants, 9 runs (48 atoms, 36 k-points, spin-polarised): from 45 s (3 steps) to 7.2 min (11 steps) on 16 vCPUs, summing to 26 min."]}}